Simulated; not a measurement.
{"formula": "Ca(NH2SO3)2·4H2O", "space_group": "C2/c", "property": "Bader charges", "method": {"name": "r²SCAN+rVV10, with Bader's analysis of the density", "program": "our DFT code", "known_error": "In our tests on over 100 crystals, our DFT code's and VASP's mean charges of an element differed by 0.01 e in the median, and by about 0.3 e at most, in perchlorates, where our DFT code's match a calculation with all the electrons."}, "notes": ["Sites are numbered by element in the order of the structure's list, and are given only where an element's atoms differ by 0.05 e or more.", "A Bader charge is not an oxidation state: in a salt it's usually smaller, and in an alloy it also counts how the atoms share the space.", "Our own script averages the atoms' charges, and gives any maximum of the density on a bond between two like atoms of a non-metal or metalloid to those atoms.", "The remaining notes are on the crystal's structure and ground state.", "The gap in r²SCAN+rVV10 is typically 20 to 30% too narrow, by our tests."], "structure": {"cell": {"a": 11.687, "b": 7.492, "c": 11.261, "beta": 99.22}, "sites": [["Ca", "4e", 0, 0.0654, 0.25], ["N", "8f", 0.138, 0.3963, 0.7908], ["H", "8f", 0.0491, 0.3136, 0.4635], ["H", "8f", 0.0718, 0.3733, 0.101], ["H", "8f", 0.0853, 0.1214, 0.9932], ["H", "8f", 0.1408, 0.3094, 0.861], ["H", "8f", 0.1691, 0.4783, 0.3106], ["H", "8f", 0.1909, 0.0169, 0.9542], ["S", "8f", 0.1866, 0.3033, 0.6798], ["O", "8f", 0.02, 0.2702, 0.0889], ["O", "8f", 0.1179, 0.0754, 0.9245], ["O", "8f", 0.1252, 0.1334, 0.6602], ["O", "8f", 0.1582, 0.4275, 0.5773], ["O", "8f", 0.1874, 0.226, 0.2945]], "relaxed_in": "r²SCAN+rVV10", "starting_structure": "a calculated one from the Materials Project"}, "values": {"mean_charges_e": {"Ca": 1.7, "N": -1.47, "H": 0.58, "S": 3.94, "O": -1.36}, "charges_of_unlike_sites_e": {"H1": 0.63, "H2": 0.63, "H3": 0.64, "H4": 0.48, "H5": 0.49, "H6": 0.62, "O1": -1.25, "O2": -1.26, "O3": -1.44, "O4": -1.42, "O5": -1.43}, "mean_basin_volumes_Å3": {"Ca": 11.6, "N": 16.6, "H": 2.2, "S": 3.8, "O": 16.4}}, "ground_state": {"method": "r²SCAN+rVV10", "program": "our DFT code", "energy_above_hull_meV_per_atom": 65, "magnetic_order": "none"}, "run_times": {"this_property": ["Our DFT code, r²SCAN+rVV10 single point with Bader charges (54 atoms, 96 k-points): 36 s on 16 vCPUs (AMD EPYC)."]}}